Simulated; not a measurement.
{"formula": "Y2Au4Al3", "space_group": "Cmce", "property": "plasma frequency and Fermi velocity", "method": {"name": "r²SCAN", "program": "The DFT code and BoltzTraP2 26.3.1", "known_error": "In our tests on 28 metals, its plasma frequencies missed the measured ones by 13% in the median and were mostly too high, most of all in the magnets Fe and FeSn, at 1.7 and 2.6 times the measured."}, "notes": ["BoltzTraP2 interpolated the bands from 1881 irreducible k-points. The sums over the Fermi surface are at 300 K, without spin–orbit coupling. The plasma frequency is Drude's, unscreened. All electrons are taken to have one mean free path λ, which isn't calculated. Correlations that make electrons heavier are left out."], "structure": {"cell": {"a": 5.779, "b": 15.632, "c": 7.637}, "sites": [["Y", "8f", 0, 0.1053, 0.4038], ["Au", "8e", 0.25, 0.4398, 0.25], ["Au", "8f", 0, 0.1789, 0.0266], ["Al", "4a", 0, 0, 0], ["Al", "8e", 0.25, 0.2695, 0.25]], "relaxed_in": "r²SCAN", "starting_structure": "a calculated one from the Alexandria database"}, "values": {"plasma_frequency_eV": 3.15, "rms_fermi_velocity_1e5_m_per_s": 4.6, "resistivity_times_mean_free_path_1e-16_ohm_m2": 24.8, "lowest_plasma_frequency_eV": 2.2, "highest_plasma_frequency_eV": 4.18, "resistivity_times_mean_free_path_along_best_axis_1e-16_ohm_m2": 15.4, "resistivity_times_mean_free_path_along_worst_axis_1e-16_ohm_m2": 47.1}, "ground_state": {"method": "r²SCAN", "program": "dft", "energy_above_hull_meV_per_atom": 45, "magnetic_order": "none"}, "notes_on_the_results": {"notes": ["The plasma frequency is 4.18 eV along a, 2.70 along c and 2.20 along b, with a root mean square of 3.15. On their own k-mesh, these sums have 0.34 states per eV and atom at the Fermi level.", "The resistivity times λ is 15.4 × 10⁻¹⁶ Ω m² along a, 28.8 along c and 47.1 along b, with a harmonic mean of 24.8."]}, "run_times": {"this_property": ["r²SCAN single point with band energies, 10 runs (18 atoms, 144 k-points): from 9 s (bands at 50 k-points) to 97 s (bands at 940 k-points) on 16 vCPUs, summing to 9.7 min.", "BoltzTraP2, band interpolation and Boltzmann transport, 5 runs (18 atoms): from 2 s (9 bands, 122 irreducible k-points) to 18 s (9 bands, 1,881 irreducible k-points) on 4 vCPUs (AMD EPYC), summing to 34 s.", "Together these used 2.6 vCPU-hours."]}}